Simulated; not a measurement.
{"formula": "BaSrAu3", "space_group": "Cmcm", "property": "Bader charges", "method": {"name": "r²SCAN, with Bader's analysis of the density", "program": "our DFT code", "known_error": "In our tests on over 100 crystals, our DFT code's and VASP's mean charges of an element differed by 0.01 e in the median, and by about 0.3 e at most, in perchlorates, where our DFT code's match a calculation with all the electrons."}, "notes": ["Sites are numbered by element in the order of the structure's list, and are given only where an element's atoms differ by 0.05 e or more.", "A Bader charge is not an oxidation state: in a salt it's usually smaller, and in an alloy it also counts how the atoms share the space.", "Our own script averages the atoms' charges, and gives any maximum of the density on a bond between two like atoms of a non-metal or metalloid to those atoms.", "Electrons between the atoms, as in an electride, count as an atom's unless the density has a maximum there.", "The values leave out spin–orbit coupling."], "structure": {"cell": {"a": 4.245, "b": 29.002, "c": 4.706}, "sites": [["Ba", "4c", 0, 0.0724, 0.25], ["Sr", "4c", 0, 0.7956, 0.25], ["Au", "4c", 0, 0.3776, 0.25], ["Au", "4c", 0, 0.4742, 0.25], ["Au", "4c", 0, 0.6814, 0.25]], "relaxed_in": "r²SCAN", "starting_structure": "a calculated one from the Alexandria database"}, "values": {"mean_charges_e": {"Ba": 1.38, "Sr": 1.38, "Au": -0.92}, "charges_of_unlike_sites_e": {"Au1": -0.84, "Au2": -0.72, "Au3": -1.2}, "mean_basin_volumes_Å3": {"Ba": 26.8, "Sr": 20.6, "Au": 32.5}}, "ground_state": {"method": "r²SCAN", "program": "our DFT code", "energy_above_hull_meV_per_atom": 6, "magnetic_order": "none"}, "run_times": {"this_property": ["Our DFT code, r²SCAN single point with Bader charges (10 atoms, 432 k-points): 16 s on 16 vCPUs (AMD EPYC)."]}}